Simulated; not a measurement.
{"formula": "Ag2ZnSiTe4", "space_group": "I-42m", "property": "electric field gradients and quadrupole couplings", "method": {"name": "r²SCAN+rVV10", "program": "dft", "known_error": "In our tests on 74 crystals, 83 quadrupole couplings of various elements lay typically 10% from the measured ones, and within 25% four times in five, though small ones can be far off."}, "notes": ["The gradients are for atoms at rest. Vzz is the tensor's principal value of largest size. A coupling is the size of eQVzz/h, for the isotope's tabulated quadrupole moment Q (Stone, IAEA, INDC(NDS)-0833, 2021).", "Spin–orbit coupling is left out, which can move the gradients at and beside Te. In our tests it moved some heavy elements' by next to nothing, and Bi's in Bi₂Se₃ by over half.", "The remaining notes are on the crystal's structure and ground state.", "The ground state's two gaps alone don't show whether spin–orbit coupling has inverted the bands.", "r²SCAN+rVV10 puts Cu's and Ag's filled d levels too high, so such a compound's gap is typically 0.6 to 1.1 eV too narrow, and can close.", "With spin–orbit coupling a gap in r²SCAN+rVV10 is usually too narrow, unless the bands are inverted, so it needn't be nearer the real one than the gap without."], "structure": {"cell": {"a": 6.047, "c": 12.875}, "sites": [["Ag", "4d", 0, 0.5, 0.25], ["Zn", "2a", 0, 0, 0], ["Si", "2b", 0, 0, 0.5], ["Te", "8i", 0.2402, 0.2402, 0.3837]], "relaxed_in": "r²SCAN+rVV10", "starting_structure": "a guess, made by putting other elements into a structure that a learned potential had relaxed, and scaling its cell"}, "values": {"sites": {"Ag": {"Vzz_1e21_V_per_m2": -4.15, "asymmetry": 0.0}, "Zn": {"Vzz_1e21_V_per_m2": 2.03, "asymmetry": 0.0, "Vzz_axis": "along c", "isotope": "67Zn", "quadrupole_coupling_size_MHz": 6.0, "highest_NQR_line_MHz": 1.8}, "Si": {"Vzz_1e21_V_per_m2": 0.24, "asymmetry": 0.0}, "Te": {"Vzz_1e21_V_per_m2": 42.6, "asymmetry": 0.61}}}, "ground_state": {"method": "r²SCAN+rVV10", "program": "dft", "energy_above_hull_meV_per_atom": 33, "magnetic_order": "none"}, "run_times": {"this_property": ["r²SCAN+rVV10 single point with electric field gradients (8 atoms, 144 k-points): 17 s on 4 vCPUs (AMD EPYC)."]}}